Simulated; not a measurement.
{"series": "Ti adatoms on metals' close-packed faces", "what_changes": "the substrate's metal", "about": "These values are gathered from the members' own records, and the series may have further members that aren't given here. A pair of members is compared in the methods that have both. The methods disagree on it if two put it in opposite orders, each by more than any stated margin, and it's otherwise too close to tell if one is within that margin. Signs are counted likewise. A percentage is null where the mean size is within the margin. Agreement between methods doesn't show that they're right.", "quantities": [{"quantity": "barrier for hopping, in the easiest direction, in eV", "methods_and_checks": ["Plane-wave PAW in the DFT code. Sites and paths were searched on a learned potential that was corrected to each member's first method, and were converged in every semilocal one, while any hybrid's values are single points. A barrier for hopping is the highest saddle on the lowest route that was found from the adatom's lowest site to a copy of it, less that site's energy. On flat faces, mostly of metals, r²SCAN+rVV10's barriers have a median error of 26% against 87 measurements, which misses our mark of 20%."], "members": [{"member": "Mg(0001)", "r²SCAN+rVV10": 0.056, "PBEsol": 0.04, "RPBE": 0.046}, {"member": "Al(111)", "r²SCAN+rVV10": 0.139, "PBEsol": 0.14, "RPBE": 0.151}, {"member": "Ti(0001)", "note": "Its own record lists a doubt.", "PBEsol": 0.104, "r²SCAN+rVV10": 0.262, "RPBE": 0.081}, {"member": "Co(0001)", "RPBE": 0.182, "r²SCAN+rVV10": 0.115}, {"member": "fcc Co(111)", "RPBE": 0.174, "r²SCAN+rVV10": 0.087}, {"member": "Ni(111)", "RPBE": 0.119, "r²SCAN+rVV10": 0.117}, {"member": "Cu(111)", "r²SCAN+rVV10": 0.009, "PBEsol": 0.017, "RPBE": 0.007}, {"member": "Zn(0001)", "note": "Its own record lists a doubt.", "r²SCAN+rVV10": 0.249, "PBEsol": 0.645, "RPBE": 0.612}, {"member": "Zr(0001)", "note": "Its own record lists a doubt.", "PBEsol": 0.055, "r²SCAN+rVV10": 0.045, "RPBE": 0.003}, {"member": "Ru(0001)", "note": "Its own record lists a doubt.", "r²SCAN+rVV10": 0.396, "PBEsol": 0.385, "RPBE": 0.358}, {"member": "Rh(111)", "note": "Its own record lists a doubt.", "PBEsol": 0.313, "r²SCAN+rVV10": 0.312, "RPBE": 0.282}, {"member": "Pd(111)", "note": "Its own record lists a doubt.", "PBEsol": 0.179, "r²SCAN+rVV10": 0.16, "RPBE": 0.127}, {"member": "Ag(111)", "r²SCAN+rVV10": 0.026, "PBEsol": 0.027, "RPBE": 0.016}, {"member": "Hf(0001)", "note": "Its own record lists a doubt.", "PBEsol": 0.046, "r²SCAN+rVV10": 0.125, "RPBE": 0.066}, {"member": "Re(0001)", "r²SCAN+rVV10": 0.176, "PBEsol": 0.203, "RPBE": 0.194}, {"member": "Os(0001)", "r²SCAN+rVV10": 0.44, "PBEsol": 0.42, "RPBE": 0.396}, {"member": "Ir(111)", "r²SCAN+rVV10": 0.431, "PBEsol": 0.425, "RPBE": 0.397}, {"member": "Pt(111)", "note": "Its own record lists a doubt.", "r²SCAN+rVV10": 0.244, "PBEsol": 0.263, "RPBE": 0.229}, {"member": "Au(111)", "note": "Its own record lists a doubt, and the adatom is only metastable on the surface.", "r²SCAN+rVV10": 0.028, "PBEsol": 0.064, "RPBE": 0.029}], "agreement": {"margin": 0.02, "RPBE against r²SCAN+rVV10": {"on_each_member's_sign": {"agree": 16, "disagree": 0, "too_close_to_tell": 3}, "on_each_pair's_order": {"agree": 131, "disagree": 17, "too_close_to_tell": 23}, "mean_difference": 0.00274, "mean_absolute_difference_as_percent_of_the_mean_size": 30.7, "mean_absolute_difference_in_changes_between_members_as_percent_of_their_mean_size": 57.4}, "PBEsol against r²SCAN+rVV10": {"on_each_member's_sign": {"agree": 15, "disagree": 0, "too_close_to_tell": 1}, "on_each_pair's_order": {"agree": 95, "disagree": 8, "too_close_to_tell": 17}, "mean_difference": 0.0143, "mean_absolute_difference_as_percent_of_the_mean_size": 26.1, "mean_absolute_difference_in_changes_between_members_as_percent_of_their_mean_size": 53.2}}}, {"quantity": "adsorption energy, in eV", "methods_and_checks": ["Plane-wave PAW in the DFT code. Sites and paths were searched on a learned potential that was corrected to each member's first method, and were converged in every semilocal one, while any hybrid's values are single points. An adsorption energy is from the clean slab and the free atom, and is negative where the atom binds. Against 26 measured adsorption energies of metal atoms, nearly all on metals, r²SCAN+rVV10's median error is 26% (0.53 eV; always guessing the measured median gives 15%), and it binds too strongly in 21. That misses our mark of 10%."], "members": [{"member": "Mg(0001)", "r²SCAN+rVV10": -2.122, "PBEsol": -2.535, "RPBE": -2.014}, {"member": "Al(111)", "r²SCAN+rVV10": -2.951, "PBEsol": -3.709, "RPBE": -2.966}, {"member": "Ti(0001)", "note": "Its own record lists a doubt.", "PBEsol": -5.085, "r²SCAN+rVV10": -4.198, "RPBE": -4.108}, {"member": "Co(0001)", "RPBE": -4.792, "r²SCAN+rVV10": -4.983}, {"member": "fcc Co(111)", "RPBE": -4.893, "r²SCAN+rVV10": -5.174}, {"member": "Ni(111)", "RPBE": -4.891, "r²SCAN+rVV10": -4.933}, {"member": "Cu(111)", "r²SCAN+rVV10": -3.407, "PBEsol": -3.847, "RPBE": -2.949}, {"member": "Zn(0001)", "note": "Its own record lists a doubt.", "r²SCAN+rVV10": -2.357, "PBEsol": -3.277, "RPBE": -2.552}, {"member": "Zr(0001)", "note": "Its own record lists a doubt.", "PBEsol": -4.588, "r²SCAN+rVV10": -3.796, "RPBE": -3.694}, {"member": "Ru(0001)", "note": "Its own record lists a doubt.", "r²SCAN+rVV10": -5.879, "PBEsol": -6.739, "RPBE": -5.608}, {"member": "Rh(111)", "note": "Its own record lists a doubt.", "PBEsol": -7.087, "r²SCAN+rVV10": -6.196, "RPBE": -5.911}, {"member": "Pd(111)", "note": "Its own record lists a doubt.", "PBEsol": -6.948, "r²SCAN+rVV10": -5.9, "RPBE": -5.674}, {"member": "Ag(111)", "r²SCAN+rVV10": -2.548, "PBEsol": -3.087, "RPBE": -2.15}, {"member": "Hf(0001)", "note": "Its own record lists a doubt.", "PBEsol": -4.578, "r²SCAN+rVV10": -4.038, "RPBE": -3.756}, {"member": "Re(0001)", "r²SCAN+rVV10": -5.224, "PBEsol": -6.07, "RPBE": -4.985}, {"member": "Os(0001)", "r²SCAN+rVV10": -6.041, "PBEsol": -6.836, "RPBE": -5.772}, {"member": "Ir(111)", "r²SCAN+rVV10": -6.432, "PBEsol": -7.184, "RPBE": -6.093}, {"member": "Pt(111)", "note": "Its own record lists a doubt.", "r²SCAN+rVV10": -6.652, "PBEsol": -7.357, "RPBE": -6.32}, {"member": "Au(111)", "note": "Its own record lists a doubt, and the adatom is only metastable on the surface.", "r²SCAN+rVV10": -3.605, "PBEsol": -4.306, "RPBE": -3.299}], "agreement": {"margin": 0.02, "all methods": {"on_each_member's_sign": {"agree": 19, "disagree": 0}, "on_each_pair's_order": {"agree": 165, "disagree": 3, "too_close_to_tell": 3}}, "RPBE against r²SCAN+rVV10": {"on_each_member's_sign": {"agree": 19, "disagree": 0}, "on_each_pair's_order": {"agree": 167, "disagree": 2, "too_close_to_tell": 2}, "mean_difference": 0.211, "mean_absolute_difference_as_percent_of_the_mean_size": 5.1, "mean_absolute_difference_in_changes_between_members_as_percent_of_their_mean_size": 10.2}, "PBEsol against r²SCAN+rVV10": {"on_each_member's_sign": {"agree": 16, "disagree": 0}, "on_each_pair's_order": {"agree": 117, "disagree": 2, "too_close_to_tell": 1}, "mean_difference": -0.743, "mean_absolute_difference_as_percent_of_the_mean_size": 16.7, "mean_absolute_difference_in_changes_between_members_as_percent_of_their_mean_size": 11.1}}}]}